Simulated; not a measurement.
{"formula": "LaSBr", "space_group": "P2_1/c", "property": "Bader charges", "method": {"name": "r²SCAN+rVV10, with Bader's analysis of the density", "program": "our DFT code", "known_error": "In our tests on over 100 crystals, our DFT code's and VASP's mean charges of an element differed by 0.01 e in the median, and by about 0.3 e at most, in perchlorates, where our DFT code's match a calculation with all the electrons."}, "notes": ["A Bader charge is not an oxidation state: in a salt it's usually smaller, and in an alloy it also counts how the atoms share the space.", "Our own script averages the atoms' charges, and gives any maximum of the density on a bond between two like atoms of a non-metal or metalloid to those atoms.", "The remaining notes are on the crystal's structure and ground state.", "The gap in r²SCAN+rVV10 is typically 20 to 30% too narrow, by our tests."], "structure": {"cell": {"a": 7.112, "b": 7.191, "c": 6.985, "beta": 98.98}, "sites": [["La", "4e", 0.185, 0.0334, 0.2876], ["S", "4e", 0.0498, 0.7418, 0.5074], ["Br", "4e", 0.4099, 0.1067, 0.7215]], "relaxed_in": "r²SCAN+rVV10", "starting_structure": "a calculated one from the Open Quantum Materials Database"}, "values": {"mean_charges_e": {"La": 1.97, "S": -1.24, "Br": -0.73}, "mean_basin_volumes_Å3": {"La": 21.4, "S": 29.8, "Br": 37.0}}, "ground_state": {"method": "r²SCAN+rVV10", "program": "our DFT code", "energy_above_hull_meV_per_atom": 0, "magnetic_order": "none"}, "run_times": {"this_property": ["Our DFT code, r²SCAN+rVV10 single point with Bader charges (12 atoms, 120 k-points): 9 s on 16 vCPUs (AMD EPYC)."]}}